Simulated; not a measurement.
{"formula": "Cs4HgSb2", "space_group": "R-3m", "property": "band gap", "method": {"name": "HSE06, without phonons or spin–orbit coupling, but for the values that name the coupling", "program": "dft", "known_error": "In our tests on 150 semiconductors to which it gave 1 to 4 eV, HSE06 missed the measured gap by 0.3 eV on average, and was up to about 1 eV too narrow in ionic ones."}, "notes": ["The change that spin–orbit coupling makes to the gap is from HSE06 made self-consistent with it.", "Coordinates of k are in the reciprocal axes of the conventional cell."], "values": {"band_gap_eV": 1.43, "gap_type": "indirect", "valence_top_at": "zone-boundary point k = (0.5, 0, 0.5)", "conduction_bottom_at": "Γ", "least_direct_gap_eV": 1.66, "least_direct_gap_at": "Γ", "band_gap_with_spin_orbit_eV": 1.4, "least_direct_gap_with_spin_orbit_eV": 1.49}, "structure": {"cell": {"a": 6.451, "c": 31.14}, "sites": [["Cs", "6c", 0, 0, 0.2067], ["Cs", "6c", 0, 0, 0.3749], ["Hg", "3a", 0, 0, 0], ["Sb", "6c", 0, 0, 0.0853]], "relaxed_in": "r²SCAN+rVV10", "starting_structure": "a calculated one from the Open Quantum Materials Database"}, "ground_state": {"method": "r²SCAN+rVV10", "program": "dft", "energy_above_hull_meV_per_atom": 0, "band_gap_eV": 1.08, "band_gap_with_spin_orbit_eV": 1.05, "magnetic_order": "none"}, "run_times": {"this_property": ["HSE06 single point with band energies, 2 runs (7 atoms): 11 s (16 k-points, bands at 1 k-point) and 22 s (49 k-points, bands at 5 k-points) on 16 vCPUs (AMD EPYC).", "HSE06+SOC single point with band energies (7 atoms, 16 k-points, bands at 1 k-point): 54 s on 16 vCPUs (AMD EPYC).", "Together these used 23 vCPU-minutes."]}}